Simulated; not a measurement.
{"step": "CH3OH* → CH2OH* + H*", "covered_by": "(Cp)*, 2 in the cell, or 1.3 a nm²", "abbreviations": {"Cp": "cyclopentadienyl, C5H5"}, "face": "Ru(0001)", "about": "Part of a network of reactions for the thermal atomic layer deposition of Ru on itself. The slab was cut from the crystal at rev-vdW-DF2's lattice (a = 2.711, c = 4.276 Å), and is 6.4 Å thick, with its lowest 50% of atoms held. In rev-vdW-DF2's tests of this slab with Cl, CO and an adatom, a finer k-mesh than the energies' moved an energy of adsorption by up to 0.01 eV (0.5%), a wider cell (where the site was the same) by 0.01 eV (0.6%), and more held layers by 0.07 eV (3.3%), where the percentages are of those energies' mean size.", "method": "Plane-wave PAW DFT in our DFT code. rev-vdW-DF2 made the structures and vibrations, from starts that learned potentials proposed, and r²SCAN+rVV10, optB88-vdW and RPBE are single points on those structures. optB88-vdW is close kin to rev-vdW-DF2, so their agreement shows little. RPBE has no dispersion, so it binds large fragments too weakly, to the slab and to each other. A star marks what is adsorbed. Energies are electronic, with no zero-point energy unless they say so. PET-MAD ran with D3 dispersion. The slab is Ru100, with its lowest 50 atoms held, in a cell of 1.59 nm² by 22.5 Å, with a dipole correction. Its k-mesh is 2×2 shifted for structures and 3×3 shifted for energies, which are extrapolated from a Gaussian smearing of 0.2 eV. Each energy had a search for lower electronic states. rev-vdW-DF2's also tested for a magnet, and the other methods have spin only where it found one. In a bond or a structure the slab's atoms are marked (s) and the layer's (l), and z is from the slab's highest atom under the layer alone. Atoms count as bonded within 1.22 times the sum of their covalent radii plus 0.1 Å, and hollows of different stacking aren't told apart. Wavenumbers are with the slab held still, so by the reduced mass the stretch of a bond to one of its atoms is too low, by up to about half where that atom is much the lighter. The layer is held still too, so the stretch of a heavy atom's bond to one of its light atoms can be several times too low. The layer's copies are spectators, and whatever the equation names is added to them. Every structure has that same count, which stay whole on the slab but are arranged anew, and its energy is taken against the layer alone, as its own search arranged it, which needn't be the lowest way. What is added can squeeze the spectators into the rest of a small cell, which can cost more than on a wide face at this coverage. Only a metal atom that is added, bare or in a complex, may bond to spectators, and not if one of its ligands is their like. Any other bond to one counts as another species, and so as another step. Whether such a layer would form, or last at a process's temperature, isn't tested here. Each reactant and product is at its lowest found, in a cell of its own with the whole layer.", "the_layer_alone_in_rev-vdW-DF2": {"copies_by_their_bonds": {"C to 1 Ru (×5)": 2}}, "search": "The learned potential PET-MAD began 18 scans and 40 guesses with the bonds half made, tried tops in 64 further arrangements of the spectators, and refined the lowest. DFT tried 3 of its lowest paths, and a lower one may exist. Moves between sites, of the spectators too, are taken to be faster than the step.", "known_errors": ["Against 15 barriers of small molecules on Ru, Rh, Ir and NiAl, derived from measurements (three are those of functionals that match molecular beams, one of them RPBE), the mean absolute error was 0.41 eV (46% of the mean size) in rev-vdW-DF2, 0.50 (55%) in r²SCAN+rVV10, 0.35 (39%) in optB88-vdW and 0.16 (18%) in RPBE. On average rev-vdW-DF2 put the 7 from the gas 0.56 eV (77%) too low, the 5 splittings on the surface 0.29 eV (31%) too low and the 3 recombinations 0.28 eV (22%) too high. In rev-vdW-DF2, 29 differences between them of over 0.2 eV (0.87 on average) were 58% off, and 86% had the right sign. So rev-vdW-DF2 missed our pass mark (0.2 eV and 25%, with differences under 50% off and 85% right in sign). RPBE met it. Trends between faces are barely tested. No measured case had a halogen, a precursor or a large ligand, or was on Mo or a silicide.", "That check is of clean faces. Among spectators only two values were checked, water's binding among O on Ru and CO's barrier to burning among O on Rh (with 0.44 of a layer, against the measured 0.5), and the mean absolute error was 0.18 eV (20% of the mean size) in rev-vdW-DF2, 0.33 (37%) in r²SCAN+rVV10, 0.18 (21%) in optB88-vdW and 0.27 (30%) in RPBE. These are too few for a pass.", "A lower arrangement may exist. A fragment that is no step's reactant has seldom had such a start.", "Of 161 random states and tops on covered faces, a search twice as long from another seed found one lower by over 0.1 eV for 29 (18%), by 1.12 eV at most, and only a higher one for 25. It found one for 1 of the 2 that had none.", "In 14 random cases with no spin in the narrower cells, VASP's r²SCAN+rVV10 gave the saddles' heights over their two ends within 0.008 eV of this program's on average (1.0% of their mean size), and 0.04 eV at worst."], "outcome": "The top is a saddle that was converged on DFT's forces, with a negative curvature along its mode. DFT relaxations from its two sides gave the structures before and after it. Those could stop at 0.05 eV/Å, so either may be a shelf and no true minimum.", "top_above_the_reactants_eV": {"covered": {"rev-vdW-DF2": 0.69, "r²SCAN+rVV10": 0.68, "optB88-vdW": 0.81, "RPBE": 0.92, "range": "0.24 eV, 31% of their mean size (0.13 eV without RPBE)"}, "clean": {"rev-vdW-DF2": 0.66, "r²SCAN+rVV10": 0.64, "optB88-vdW": 0.77, "RPBE": 0.88}}, "top_above_the_free_molecule_eV": {"covered": {"rev-vdW-DF2": 0.01, "r²SCAN+rVV10": -0.15, "optB88-vdW": 0.09, "RPBE": 0.95, "range": "1.10 eV, 367% of their mean size (0.24 eV without RPBE)", "signs": "differ"}, "clean": {"rev-vdW-DF2": -0.1, "r²SCAN+rVV10": -0.27, "optB88-vdW": -0.01, "RPBE": 0.76}}, "top_above_the_products_eV": {"covered": {"rev-vdW-DF2": 0.96, "r²SCAN+rVV10": 1.03, "optB88-vdW": 0.92, "RPBE": 0.88, "range": "0.15 eV, 16% of their mean size (0.11 eV without RPBE)"}, "clean": {"rev-vdW-DF2": 0.91, "r²SCAN+rVV10": 0.99, "optB88-vdW": 0.87, "RPBE": 0.81}}, "reaction_energy_eV": {"covered": {"rev-vdW-DF2": -0.27, "r²SCAN+rVV10": -0.35, "optB88-vdW": -0.11, "RPBE": 0.04, "range": "0.39 eV, 203% of their mean size (0.24 eV without RPBE)", "signs": "differ, but only by RPBE's"}, "clean": {"rev-vdW-DF2": -0.25, "r²SCAN+rVV10": -0.35, "optB88-vdW": -0.1, "RPBE": 0.07}}, "rise_of_the_top_from_the_clean_face_eV": {"rev-vdW-DF2": 0.11, "r²SCAN+rVV10": 0.12, "optB88-vdW": 0.1, "RPBE": 0.19, "range": "0.09 eV, 69% of their mean size (0.02 eV without RPBE)", "signs": "agree"}, "rates": {"about": "By transition-state theory, at kT/h over the highest in free energy of the top and the two sides, with no tunnelling, diffusion or count of equivalent paths. Where two fragments meet, a constant is per site, and is to be multiplied by both coverages. The adsorbate's atoms vibrate harmonically on a rigid slab, with imaginary modes and those under 50 cm⁻¹ raised to that, which understates the entropy of what is loosely bound. They leave out the layer's own vibrations and the entropy of its arrangements.", "°C": [200, 300, 400], "forward": {"rev-vdW-DF2_zero_point_change_to_the_top_eV": -0.16, "rev-vdW-DF2_prefactor_over_the_top_at_300_°C_per_s": "6.8e+11", "log10_rate_constant_per_s": {"rev-vdW-DF2": [6.2, 7.2, 7.9], "r²SCAN+rVV10": [6.3, 7.3, 8.0], "optB88-vdW": [4.9, 6.1, 7.0], "RPBE": [3.7, 5.2, 6.2], "range": [2.6, 2.1, 1.8], "range_without_RPBE": [1.4, 1.2, 1.0]}}, "backward": {"rev-vdW-DF2_zero_point_change_to_the_top_eV": 0.01, "rev-vdW-DF2_prefactor_over_the_top_at_300_°C_per_s": "1.9e+13", "log10_rate_constant_per_s": {"rev-vdW-DF2": [2.9, 4.7, 6.0], "r²SCAN+rVV10": [2.1, 4.1, 5.5], "optB88-vdW": [3.2, 5.0, 6.3], "RPBE": [3.7, 5.4, 6.6], "range": [1.6, 1.3, 1.1], "range_without_RPBE": [1.1, 0.9, 0.8]}}, "from_the_gas": {"about": "Of an ideal gas that is trapped at every collision, and then either leaves or takes this step, on 15 sites a nm². It assumes a free way to where the path begins, which may be a ready hole in the layer, so the real chance may be orders of magnitude lower.", "collisions_per_site_and_s_at_10_Pa": [14000.0, 13000.0, 12000.0], "log10_chance_per_collision_if_the_way_in_is_free": {"rev-vdW-DF2": [-3.3, -3.4, -3.4], "r²SCAN+rVV10": [-1.6, -2.0, -2.2], "optB88-vdW": [-4.2, -4.1, -4.0], "RPBE": [-13.3, -11.7, -10.5], "range": [11.7, 9.7, 8.3], "range_without_RPBE": [2.6, 2.1, 1.8]}}}, "in_rev-vdW-DF2": {"apart": {"CH3OH*": "O to 1 Ru", "CH2OH*": "C to 2 Ru; O to 1 Ru", "H*": "H to 3 Ru"}, "along_the_path": {"before": {"eV_against_the_top_on_the_structures_mesh": -0.66, "parting_C1–H2_Å": 1.1, "bonded": "O to 1 Ru"}, "top": {"eV_against_the_top_on_the_structures_mesh": 0.0, "parting_C1–H2_Å": 1.47, "bonded": "C to 1 Ru; H to 1 Ru; O to 1 Ru"}, "after": {"eV_against_the_top_on_the_structures_mesh": -0.89, "parting_C1–H2_Å": 2.75, "bonded": "C to 2 Ru; H to 3 Ru; H to 1 Ru; O to 1 Ru"}}, "at_the_top": {"bonds_to_the_slab_Å": {"C1–Ru(s)": [2.3], "H2–Ru(s)": [1.7], "O5–Ru(s)": [2.33]}, "own_bonds_Å": {"C1–H3": 1.1, "C1–H4": 1.1, "C1–O5": 1.44, "O5–H6": 0.99}, "bader_charge_e": -0.16, "bader_charges_e": {"C1": 0.28, "H2": -0.03, "H3": 0.06, "H4": 0.04, "O5": -1.04, "H6": 0.53}, "work_function_eV": {"the_layer_alone": 4.33, "with_it": 4.12}, "wavenumbers_cm-1": "952i 123 148 171 247 391 511 567 741 906 1055 1163 1305 1387 1754 2937 3026 3297", "to_the_nearest_spectators_Å": ["H3–H(l) 2.17", "O5–H(l) 2.57"], "structure_Å": "C1 0.00 0.00 2.18; H2 1.19 -0.01 1.32; H3 -0.85 -0.68 2.31; H4 0.68 -0.12 3.04; O5 -0.53 1.34 2.16; H6 0.23 1.97 2.13; Ru(s) 0.33 -0.60 -0.02; Ru(s) -1.04 1.69 -0.08; H(l) -2.00 -2.50 2.56; H(l) -1.94 3.46 2.55"}}, "notes": ["Some of the clean face's values are from a cell of another width."], "doubts": ["The barrier to getting through the layer from the gas has no estimate here, and may be what limits this step."], "run_times": ["a search for a fragment's layers with the learned potential PET-MAD (180 atoms): 3,117 s on 16 vCPUs (AMD EPYC).", "anneals by molecular dynamics, and relaxations with a learned potential, and not DFT (120 atoms): 111 s on one shared H100.", "relaxations with a learned potential, and not DFT (120 atoms): 2 s on one shared H100.", "rev-vdW-DF2 relaxation of a slab in our DFT code, 4 runs (120 atoms): 376 to 642 s each on 16 vCPUs (AMD EPYC).", "rev-vdW-DF2 single point on a slab in our DFT code, with a search for lower electronic states, 4 runs (120 to 126 atoms): 217 to 813 s each on 16 vCPUs (AMD EPYC).", "a search for a fragment's poses with the learned potential PET-MAD (106 atoms): 218 s on 16 vCPUs (AMD EPYC).", "a search for a step's saddles with the learned potential PET-MAD, 2 runs (106 to 126 atoms): 1,890 to 3,006 s each on 16 vCPUs (AMD EPYC).", "a search for a fragment's poses among spectators with the learned potential PET-MAD (126 atoms): 541 s on 16 vCPUs (AMD EPYC).", "rev-vdW-DF2 search for a saddle and its ends in our DFT code, with the learned potential PET-MAD choosing the steps (126 atoms): 1,776 s on 16 vCPUs (Intel Xeon).", "r²SCAN+rVV10 single point on a slab in our DFT code, with a search for lower electronic states, 2 runs (120 to 126 atoms): 289 to 756 s each on 16 vCPUs (AMD EPYC, Intel Xeon).", "optB88-vdW single point on a slab in our DFT code, with a search for lower electronic states, 2 runs (120 to 126 atoms): 198 to 234 s each on 16 vCPUs (Intel Xeon).", "RPBE single point on a slab in our DFT code, with a search for lower electronic states, 2 runs (120 to 126 atoms): 80 to 87 s each on 16 vCPUs (AMD EPYC).", "rev-vdW-DF2 force constants of an adsorbate by finite differences in our DFT code (126 atoms): 1,216 s on 16 vCPUs (AMD EPYC)."]}